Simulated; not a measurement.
{"material": "amorphous In₀.₈Y₀.₂O₁.₅ on GaN", "family": "amorphous insulators on GaN and silicon carbide", "design": {"channel": "GaN", "host": "In", "guest": "Y", "share": 0.2, "nitrogen": 0}, "what": "one cell of amorphous In₀.₈Y₀.₂O₁.₅", "formula": "In37Y9O69", "method": "Quenched from the melt with the learned potential PET-MAD, which also gave the vibrations, and relaxed with its cell in r²SCAN (our DFT code). The gap with vibrations is from one snapshot, so its difference from the gap at rest is noisy. A gap is at Γ. It passes over one filled level for every 20 anions, and up to as many empty ones that are spread over fewer than ten atoms. The optical permittivity is from r²SCAN in VASP.", "check_against_measurements": {"summary": "Barriers for holes were compared with 18 photoemission values from three groups, mostly of simple oxides on GaN. A change of insulator within one group's values was 0.63 eV off, against 1.03 eV for predicting no change, but among the metal oxides alone it was hardly better than predicting no change. Barriers for electrons failed the same check (1.6 eV off, no better than no change), and oxynitrides, the interface's own dipole and the other properties are unchecked.", "properties": {"barrier for holes": {"bar": "missed, with an error in a change of 0.63 eV, where 0.5 was allowed and predicting no change gives 1.03", "least_change_taken_as_resolved": "0.65 eV"}}, "failed": {"barrier for electrons": "an error in a change of 1.63 eV, against a bar of 0.50 and 1.60 for predicting no change"}}, "known_limit": "Against 12 measured cases on GaN and SiC, ten of this method's conduction edges were within about 0.8 eV, as often high as low. MgO's was about 3 eV too low, and that of an oxide of Al and Ti 1.5 eV too high. So a change in the barrier for electrons between insulators was no better than predicting none.", "caveats": ["By our own rule, a cell is partly crystallised if its cations' strongest Bragg peak is over half a perfect crystal's. Glassy ones have 0.15 to 0.4 of it, and some lie between.", "The hybrid's gaps of these glasses can miss those of real films by about 2 eV either way. Silica's is 9.9 eV against a measured 8.9 (Afanas'ev and Stesmans, 2000), and MgO's barriers on GaN are 2.3 eV for holes and 0.1 for electrons, against a measured 1.2 and 2.8 (Supardan and colleagues, 2019)."], "quench_ps": 13.8, "partly_crystallised": false, "density_g_cm3": 6.335, "optical_permittivity_zz": 4.217, "gap_ev": {"r2scan": 1.828, "hse06": 2.781, "dielectric_dependent_pbe0": 3.389, "dielectric_dependent_pbe0_with_vibrations": 3.21}, "cations": {"In": {"anions_around": 5.459, "median_bond_angstrom": 2.16}, "Y": {"anions_around": 6.333, "median_bond_angstrom": 2.312}}, "largest_force_left_ev_angstrom": 0.044, "structure_from_learned_potential": {"lattice_angstrom": [[11.704, 0.0, 0.0], [0.0, 11.704, 0.0], [0.0, 0.0, 11.704]], "sites_fractional": [["O", 0.4162, 0.111, 0.2471], ["In", 0.4794, 0.9147, 0.9155], ["O", 0.5739, 0.3631, 0.9191], ["O", 0.3993, 0.2377, 0.0357], ["In", 0.9431, 0.0724, 0.917], ["O", 0.045, 0.1301, 0.5395], ["Y", 0.5219, 0.1008, 0.0944], ["Y", 0.2087, 0.7311, 0.4492], ["In", 0.2194, 0.9924, 0.8425], ["O", 0.1354, 0.5622, 0.8526], ["O", 0.4327, 0.0404, 0.4997], ["In", 0.2541, 0.1269, 0.1004], ["O", 0.5419, 0.0955, 0.8782], ["In", 0.745, 0.8778, 0.9579], ["O", 0.7473, 0.7368, 0.0599], ["Y", 0.4479, 0.4922, 0.5509], ["In", 0.865, 0.8873, 0.6846], ["In", 0.6265, 0.4014, 0.7555], ["O", 0.8322, 0.1588, 0.0424], ["In", 0.0106, 0.78, 0.9476], ["O", 0.5947, 0.5862, 0.4597], ["O", 0.1496, 0.9344, 0.4177], ["O", 0.823, 0.4373, 0.9788], ["O", 0.0434, 0.7238, 0.3431], ["O", 0.3628, 0.8921, 0.7821], ["In", 0.4934, 0.7353, 0.4169], ["O", 0.0817, 0.3654, 0.9934], ["O", 0.577, 0.9407, 0.6571], ["In", 0.2229, 0.4726, 0.7135], ["O", 0.938, 0.2224, 0.2784], ["O", 0.1919, 0.5022, 0.1635], ["In", 0.8759, 0.7561, 0.412], ["O", 0.8916, 0.582, 0.5], ["O", 0.3558, 0.8456, 0.4187], ["O", 0.7663, 0.6724, 0.2898], ["O", 0.9789, 0.8131, 0.5617], ["O", 0.2525, 0.7213, 0.2303], ["In", 0.1355, 0.2497, 0.8417], ["In", 0.9838, 0.6412, 0.6557], ["O", 0.6148, 0.8712, 0.3778], ["O", 0.1588, 0.6242, 0.6243], ["In", 0.5097, 0.3874, 0.0849], ["In", 0.6226, 0.5265, 0.2947], ["O", 0.7876, 0.9878, 0.8183], ["In", 0.7778, 0.219, 0.2132], ["In", 0.1404, 0.2842, 0.5146], ["Y", 0.8953, 0.1025, 0.4327], ["O", 0.462, 0.7308, 0.5977], ["O", 0.8984, 0.4928, 0.7313], ["O", 0.9587, 0.2252, 0.831], ["O", 0.4865, 0.324, 0.4531], ["In", 0.6644, 0.0892, 0.7351], ["O", 0.3617, 0.5944, 0.7815], ["O", 0.0794, 0.389, 0.3895], ["In", 0.2292, 0.4762, 0.9871], ["In", 0.6244, 0.0096, 0.4856], ["O", 0.2881, 0.1455, 0.76], ["O", 0.0891, 0.3422, 0.6822], ["O", 0.411, 0.7654, 0.0014], ["O", 0.8593, 0.2905, 0.515], ["In", 0.308, 0.0129, 0.3625], ["In", 0.3961, 0.9016, 0.6034], ["O", 0.1337, 0.1075, 0.9612], ["In", 0.0938, 0.9648, 0.5863], ["In", 0.7433, 0.2834, 0.9575], ["O", 0.6048, 0.7942, 0.8668], ["O", 0.949, 0.5001, 0.2284], ["O", 0.6002, 0.1649, 0.5869], ["O", 0.9797, 0.6206, 0.025], ["Y", 0.0664, 0.3471, 0.1967], ["O", 0.7959, 0.0175, 0.5752], ["Y", 0.4957, 0.625, 0.9153], ["O", 0.9139, 0.9204, 0.9984], ["In", 0.2487, 0.7301, 0.7639], ["In", 0.6055, 0.7664, 0.6934], ["O", 0.5148, 0.6758, 0.246], ["Y", 0.4033, 0.2091, 0.5852], ["O", 0.6152, 0.5823, 0.7431], ["O", 0.3942, 0.5229, 0.0381], ["O", 0.2232, 0.8432, 0.6196], ["In", 0.4207, 0.2441, 0.8573], ["O", 0.6364, 0.5114, 0.1178], ["In", 0.2666, 0.8347, 0.0869], ["In", 0.9072, 0.4303, 0.395], ["O", 0.0819, 0.8053, 0.1158], ["In", 0.0576, 0.9013, 0.2651], ["O", 0.2117, 0.9809, 0.2013], ["In", 0.9033, 0.3117, 0.6858], ["O", 0.3511, 0.5965, 0.42], ["O", 0.7089, 0.1366, 0.3652], ["O", 0.7382, 0.3864, 0.3272], ["O", 0.2258, 0.2601, 0.2089], ["In", 0.3717, 0.2761, 0.3155], ["O", 0.8981, 0.9285, 0.3382], ["O", 0.6658, 0.4169, 0.586], ["In", 0.0776, 0.6368, 0.1902], ["O", 0.2765, 0.3621, 0.8553], ["O", 0.2735, 0.1868, 0.4406], ["O", 0.9267, 0.7487, 0.7905], ["O", 0.6111, 0.9395, 0.0683], ["Y", 0.8129, 0.5733, 0.1125], ["O", 0.1813, 0.8207, 0.9063], ["O", 0.3488, 0.9971, 0.0123], ["In", 0.7325, 0.5762, 0.585], ["O", 0.0499, 0.9854, 0.7618], ["O", 0.4692, 0.336, 0.7082], ["In", 0.6689, 0.2848, 0.4687], ["O", 0.7566, 0.7531, 0.6001], ["O", 0.4515, 0.4246, 0.2514], ["O", 0.6325, 0.2492, 0.1184], ["In", 0.3543, 0.5777, 0.2288], ["O", 0.2909, 0.3847, 0.5729], ["Y", 0.6487, 0.8011, 0.206], ["In", 0.9739, 0.4848, 0.9009], ["O", 0.7398, 0.2593, 0.7758]]}, "structure_after_r2scan": {"lattice_angstrom": [[11.931, -0.321, -0.105], [-0.321, 11.563, -0.112], [-0.105, -0.112, 11.7]], "sites_fractional": [["O", 0.4191, 0.1176, 0.2503], ["In", 0.475, 0.9105, 0.9147], ["O", 0.5722, 0.3687, 0.9184], ["O", 0.4, 0.2353, 0.0338], ["In", 0.9312, 0.0854, 0.9297], ["O", 0.0508, 0.1206, 0.5166], ["Y", 0.5174, 0.0959, 0.0985], ["Y", 0.2094, 0.7277, 0.4482], ["In", 0.2111, 0.9887, 0.8285], ["O", 0.1476, 0.5611, 0.8614], ["O", 0.4346, 0.0429, 0.5031], ["In", 0.2546, 0.1286, 0.0954], ["O", 0.5386, 0.0953, 0.8817], ["In", 0.7404, 0.8783, 0.962], ["O", 0.7566, 0.7416, 0.0671], ["Y", 0.4349, 0.517, 0.5718], ["In", 0.8726, 0.898, 0.6873], ["In", 0.6307, 0.3994, 0.7544], ["O", 0.8245, 0.1662, 0.0488], ["In", 0.0023, 0.7861, 0.9512], ["O", 0.5882, 0.5803, 0.4652], ["O", 0.1612, 0.9236, 0.4139], ["O", 0.8225, 0.4395, 0.979], ["O", 0.049, 0.7205, 0.3387], ["O", 0.3582, 0.8931, 0.7816], ["In", 0.4923, 0.7367, 0.4149], ["O", 0.0788, 0.3579, 0.9964], ["O", 0.5741, 0.9412, 0.6602], ["In", 0.2101, 0.4687, 0.7127], ["O", 0.9307, 0.2294, 0.2807], ["O", 0.1943, 0.5015, 0.1639], ["In", 0.8887, 0.7509, 0.4075], ["O", 0.891, 0.5824, 0.5014], ["O", 0.3596, 0.8445, 0.4184], ["O", 0.7659, 0.6705, 0.2958], ["O", 0.9757, 0.814, 0.5604], ["O", 0.2582, 0.7234, 0.2195], ["In", 0.1319, 0.2381, 0.8276], ["In", 0.9811, 0.6458, 0.6588], ["O", 0.6159, 0.8727, 0.382], ["O", 0.1507, 0.6223, 0.6269], ["In", 0.5092, 0.3884, 0.0845], ["In", 0.6204, 0.5232, 0.3004], ["O", 0.7829, 0.9877, 0.8226], ["In", 0.7703, 0.2281, 0.2203], ["In", 0.1431, 0.2807, 0.5076], ["Y", 0.8903, 0.1007, 0.4309], ["O", 0.4624, 0.7299, 0.5949], ["O", 0.9188, 0.4922, 0.7417], ["O", 0.9572, 0.2208, 0.8239], ["O", 0.4947, 0.3326, 0.459], ["In", 0.6615, 0.0895, 0.744], ["O", 0.3571, 0.5915, 0.7561], ["O", 0.084, 0.3931, 0.3907], ["In", 0.2304, 0.4643, 0.9906], ["In", 0.6239, 0.0138, 0.4915], ["O", 0.286, 0.1414, 0.7524], ["O", 0.0859, 0.3316, 0.6746], ["O", 0.3908, 0.7551, 0.9793], ["O", 0.8697, 0.2836, 0.5115], ["In", 0.3144, 0.0118, 0.361], ["In", 0.3956, 0.9009, 0.6048], ["O", 0.1357, 0.1036, 0.9539], ["In", 0.0982, 0.9613, 0.5735], ["In", 0.7313, 0.2863, 0.9657], ["O", 0.5975, 0.7883, 0.8696], ["O", 0.9519, 0.4963, 0.2273], ["O", 0.6039, 0.1699, 0.5946], ["O", 0.9799, 0.6216, 0.0249], ["Y", 0.0687, 0.3436, 0.2002], ["O", 0.7961, 0.0191, 0.5767], ["Y", 0.4802, 0.6189, 0.8994], ["O", 0.9122, 0.9276, 0.0016], ["In", 0.2432, 0.7264, 0.7682], ["In", 0.6068, 0.7685, 0.6939], ["O", 0.5195, 0.6756, 0.2457], ["Y", 0.4068, 0.215, 0.5817], ["O", 0.596, 0.5764, 0.7246], ["O", 0.3966, 0.5186, 0.0349], ["O", 0.2222, 0.8425, 0.619], ["In", 0.4168, 0.2441, 0.8557], ["O", 0.6439, 0.5051, 0.1271], ["In", 0.2635, 0.8357, 0.0792], ["In", 0.9139, 0.427, 0.3963], ["O", 0.0837, 0.8079, 0.1139], ["In", 0.0627, 0.9039, 0.2636], ["O", 0.2123, 0.9878, 0.201], ["In", 0.8946, 0.3167, 0.685], ["O", 0.348, 0.5992, 0.4175], ["O", 0.7049, 0.1375, 0.3674], ["O", 0.7389, 0.3893, 0.3351], ["O", 0.2273, 0.2628, 0.2069], ["In", 0.3736, 0.2813, 0.3184], ["O", 0.9057, 0.9243, 0.3334], ["O", 0.7208, 0.4095, 0.6067], ["In", 0.0828, 0.6348, 0.1841], ["O", 0.2724, 0.3557, 0.8531], ["O", 0.2766, 0.1867, 0.4383], ["O", 0.9253, 0.7555, 0.7906], ["O", 0.6076, 0.935, 0.0718], ["Y", 0.8155, 0.5739, 0.1165], ["O", 0.1711, 0.8245, 0.9009], ["O", 0.3548, 0.9924, 0.0219], ["In", 0.7285, 0.5813, 0.5756], ["O", 0.0478, 0.9892, 0.7433], ["O", 0.4699, 0.3406, 0.7115], ["In", 0.6708, 0.289, 0.4747], ["O", 0.7557, 0.7561, 0.6109], ["O", 0.4517, 0.429, 0.2501], ["O", 0.6287, 0.2513, 0.1204], ["In", 0.3562, 0.5803, 0.2258], ["O", 0.2904, 0.3868, 0.5756], ["Y", 0.6591, 0.8029, 0.2126], ["In", 0.9798, 0.4783, 0.91], ["O", 0.7383, 0.2588, 0.7865]]}, "run_times": ["r²SCAN and HSE06 on the channel's crystal in our DFT code (4 atoms): 11 s on 16 vCPUs (Intel Xeon).", "melt, quench and vibrations of the glass with PET-MAD, 6 runs (115 atoms): 1,136 to 2,572 s each on 4 vCPUs (AMD EPYC, Intel Xeon).", "r²SCAN relaxation of the glass in our DFT code, 6 runs (115 atoms): 101 to 477 s each on 16 vCPUs (AMD EPYC, Intel Xeon).", "levels of the glass in our DFT code, once with HSE06 and twice with dielectric-dependent PBE0, 6 runs (115 atoms): 324 to 679 s each on 16 vCPUs (AMD EPYC, Intel Xeon).", "melt and quench of the insulator on the channel with PET-MAD, 10 runs (302 atoms): 774 to 1,730 s each on 16 vCPUs (AMD EPYC, Intel Xeon).", "r²SCAN relaxation of the stack in our DFT code, 10 runs (392 atoms): 399 to 1,588 s each on 16 vCPUs (AMD EPYC, Intel Xeon)."]}